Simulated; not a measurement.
{"formula": "ErMnGe", "space_group": "Pnma", "property": "magnetic ground state among collinear orders", "method": {"name": "r²SCAN", "program": "our DFT code", "known_error": "On metals of V to Ni other than oxides and halides in our tests, it told rightly whether a magnet has a net moment or is an antiferromagnet in 82 of 96, made strong magnets' net moments 14% too large on average, and gave moments to 13 of 22 that have no magnetic order. Its competing phases and elements may have used one too. Put on one zero, their energies agreed within 0.13 meV per atom in nine of ten, but about one magnetic run in fifty ended in another state."}, "notes": ["The moments are spins alone, and a site's is that within a sphere whose radius is about 0.4 of its atom's shortest bond.", "Er is calculated as trivalent, with its 4f electrons held in the core, so their moment and levels are left out. Its PAW file is pslibrary's, regenerated with an added f projector that was set by agreement with VASP.", "r²SCAN can give a metal moments that are too large, or that the real one lacks, and can choose the wrong order.", "r²SCAN's large moments on Mn made several metals' volumes over 5% too large in our tests."], "caution": "Some of these results are doubtful; see the notes after them.", "structure": {"cell": {"a": 6.961, "b": 4.101, "c": 8.107}, "sites": [["Er", "4c", 0.0249, 0.25, 0.1814], ["Mn", "4c", 0.1418, 0.25, 0.5621], ["Ge", "4c", 0.2709, 0.25, 0.8802]], "relaxed_in": "r²SCAN", "starting_structure": "a measured one from the Crystallography Open Database"}, "values": {"magnetic_order_without_4f_moments": "antiferromagnetic", "kind_of_order_is_decided_in_this_method": true, "net_moment_without_4f_moments_μB_per_formula_unit": 0.0, "site_moments_without_4f_moments_μB": {"Er": [0.07, -0.07], "Mn": [3.74, -3.74]}, "list_of_orders": [{"order": "spins opposed in all of the Mn–Mn pairs at 2.91 Å and half at 4.76 Å", "energy_meV_per_magnetic_atom": -51}, {"order": "the ground state's order (spins opposed in all of the Mn–Mn pairs at 2.91 Å and none at 4.76 Å)", "energy_meV_per_magnetic_atom": -44}, {"order": "spins opposed in none of the Mn–Mn pairs at 2.91 Å and half at 4.76 Å", "energy_meV_per_magnetic_atom": -39}, {"order": "spins opposed in none of the Mn–Mn pairs at 2.91 Å and all at 4.76 Å", "energy_meV_per_magnetic_atom": -37}, {"order": "parallel spins", "energy_meV_per_magnetic_atom": 0}]}, "ground_state": {"method": "r²SCAN", "program": "our DFT code", "energy_above_hull_meV_per_atom": 0}, "notes_on_the_results": {"notes": ["By their coarse meshes of k-points, the list's energies can be several meV off.", "Spins are opposed in all of the Mn–Mn pairs at 3.02 Å and in none at 4.10 Å. The spins form alternating (010) layers, 2.1 Å apart.", "This is the lowest state found from 12 collinear starts. The list's distances and energies, per Mn, are from rougher runs with fewer k-points, on the structure relaxed from parallel spins. With the two compared states relaxed and with the full k-points, this state lies 77 meV per Mn below parallel spins. The order that is lowest in the list ends 5.3 meV per Mn above this one. The list leaves out further states, from −36 up.", "By our own fit to the orders' energies, the couplings compete. So a non-collinear order, which this search leaves out, may be lower."]}}